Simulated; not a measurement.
{"formula": "RbKAgBr3", "space_group": "P2_1/m", "property": "orbital make-up of the electronic states", "method": {"name": "r²SCAN+rVV10, with Löwdin's projections of the states", "program": "our DFT code", "known_error": "In our tests on 61 crystals, our DFT code and VASP agreed within 0.05 eV on a centre and 1 point on a share nine times in ten, but another choice of orbitals often changes a share by 10 to 60% of itself, and typically moves a centre by 0.1 eV, or by 0.3 for an early metal's d and 0.7 for a metal's p."}, "notes": ["Our DFT code projects the states on free atoms' orbitals, made orthogonal by Löwdin's method, and our own script averages over energy, so counts and shares are approximate.", "A shell's centre is the mean energy of the middle 80% of its filled states, over all its element's atoms, and its marks are the means around their 10% and 90% points. Its count includes its share of the bonds, so a formally empty shell has one too.", "Energies are from the valence-band top, and states are counted down to −12 eV, or −17 for Rb 4p, K 3p and Br 4p. A shell may have gaps between its marks, so its centre is a mean and needn't be a level. Weight in a distant band can pull a mark far out, and the centre too.", "The shares of the highest filled and the lowest empty state are means over any states that are degenerate with them. Those within 0.3 eV can differ, since a flatter band nearby can outweigh that state.", "These states are calculated without spin–orbit coupling, which would split Br 4p and Rb 4p.", "The remaining notes are on the crystal's structure and ground state.", "r²SCAN+rVV10 puts Cu's and Ag's filled d levels too high, so such a compound's gap is typically 1 to 2 eV too narrow, and can close."], "caution": "Some of these results are doubtful; see the notes after them.", "values": {"filled_shells": {"Rb 4p": {"electrons_per_atom": 6.0, "centre_eV": -9.24, "lower_mark_eV": -9.3, "upper_mark_eV": -9.2}, "K 3p": {"electrons_per_atom": 6.0, "centre_eV": -11.69, "lower_mark_eV": -11.9, "upper_mark_eV": -11.6}, "Ag 4d": {"electrons_per_atom": 9.9, "centre_eV": -2.21, "lower_mark_eV": -3.4, "upper_mark_eV": -0.5}, "Br 4p": {"electrons_per_atom": 5.7, "centre_eV": -1.13, "lower_mark_eV": -3.1, "upper_mark_eV": -0.3}}, "shares_within_0.3_eV_of_the_valence_band_top_percent": {"Br 4p": 79, "Ag 4d": 19, "the rest": 1}, "shares_within_0.3_eV_of_the_conduction_band_bottom_percent": {"Br 4p": 24, "the rest": 76}, "shares_of_the_highest_filled_state_percent": {"Br 4p": 68, "Ag 4d": 31, "the rest": 1}, "shares_of_the_lowest_empty_state_percent": {"Br 4p": 20, "the rest": 80}}, "structure": {"cell": {"a": 9.658, "b": 4.468, "c": 9.949, "beta": 102.94}, "sites": [["Rb", "2e", 0.188, 0.25, 0.2196], ["K", "2e", 0.6584, 0.25, 0.1519], ["Ag", "2e", 0.0803, 0.25, 0.5842], ["Br", "2e", 0.0946, 0.25, 0.8549], ["Br", "2e", 0.5683, 0.25, 0.8221], ["Br", "2e", 0.7874, 0.25, 0.4897]], "relaxed_in": "r²SCAN+rVV10", "starting_structure": "a calculated one from the Alexandria database"}, "ground_state": {"method": "r²SCAN+rVV10", "program": "our DFT code", "energy_above_hull_meV_per_atom": 38, "magnetic_order": "none"}, "notes_on_the_results": {"notes": ["The highest energy at which Rb 4p holds most of the states is −9.16 eV, and the next band begins 5.50 eV above that. The highest energy at which K 3p holds most of the states is −11.51 eV, and the next band begins 2.20 eV above that.", "The rest of the states lies in shells that aren't named, such as most elements' outer s, or in no orbital, as between the atoms. At the conduction-band bottom it is so large that the named shells are a poor description. Most metals' empty p shells aren't projected on, so their neighbours' counts and shares take in part of that weight."]}, "run_times": {"this_property": ["Our DFT code, r²SCAN+rVV10 single point with density of states (12 atoms, 54 k-points, 468-point k-mesh for the density of states): 40 s on 16 vCPUs (Intel Xeon)."]}}